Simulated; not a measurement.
{"formula": "InTe", "space_group": "Fm-3m", "property": "the optical frequencies, with the atoms that move in each", "method": {"name": "lattice dynamics at Γ, starting from the crystal as relaxed in r²SCAN+rVV10", "program": "our DFT code", "run_in": "r²SCAN+rVV10", "as_run": ["Our DFT code calculated the vibrations at Γ from displacements in r²SCAN+rVV10, for the relaxed crystal."], "in_general": "The harmonic frequencies at the zone centre of the primitive cell are calculated in the ground state's own method and magnetic order, for a metal or an insulator. They leave out the longitudinal shift, anharmonicity and the rest of the zone, so they can't show that a crystal is stable. Against 15 or more crystals' measurements, r²SCAN's and HSE06's highest frequency was typically 2 or 3% off, more if soft. Our DFT code gives the force constants, or VASP the forces on displaced atoms, from which our own scripts take them. The scripts impose the crystal's symmetry and the acoustic sum rule, and find the modes."}, "notes": ["Our DFT code calculated the vibrations at Γ from displacements in r²SCAN+rVV10, for the relaxed crystal."], "values": {"lowest_optical_vibration_at_Γ_in_cm⁻¹": 88, "highest_vibration_at_Γ_without_the_longitudinal_shift_in_cm⁻¹": 88}, "structure": {"cell": {"a": 6.19}, "sites": [["In", "4a", 0, 0, 0], ["Te", "4b", 0.5, 0.5, 0.5]], "relaxed_in": "r²SCAN+rVV10", "starting_structure": "a measured one from the Crystallography Open Database"}, "notes_on_the_results": {"notes": ["Optical vibrations at Γ in cm⁻¹: 88 (×3). Its kinetic energy is 53% In and 47% Te.", "Each element's frequency in cm⁻¹, if one of its atoms moved in every primitive cell, all in step, with the other atoms held, as a root mean square over sites and directions: In 64 and Te 61. The root mean square of all the frequencies at Γ, with the three acoustic ones as zero, is 62 cm⁻¹."]}, "run_times": {"this_calculation": ["Our DFT code, r²SCAN+rVV10 finite-difference Γ-point phonons with their ground state (2 atoms, 15×15×15 k-mesh): 12 s on 16 vCPUs (Intel Xeon)."]}}